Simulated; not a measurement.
{"material": "amorphous SiO₂/largely crystalline HfO₂ with an oxide layer of Lu, at 3.6×10¹⁴ cations/cm²", "family": "thinner and thicker dipole layers between amorphous silica and largely crystalline hafnia", "design": {"dopant": "Lu", "codopant": null, "share": 50, "cations": 4}, "added_cations_1e14_per_cm2": {"Lu": 3.63}, "method": "Learned potentials made this structure. NEP89 quenched the two films, and PET-MAD relaxed them, and then, with every mass set to 25 u, melted the middle of the stack at 5000 K, held it at 3200 K for 4.5 ps, cooled it to 1400 K in 9 ps and then to 100 K, and relaxed it. r²SCAN at 500 eV (PAW, Γ point, dipole correction) then relaxed it for up to 12 steps, towards 0.12 eV/Å. Atoms tagged 0 stayed where the potentials put them, and those tagged 2 moved as one body. The undoped stacks' and crystalline oxides' values were calculated beforehand in the DFT code, with the same PAW files. A threshold shift is the vacuum step of a blank, which is the same stack with a layer of HfO₂, less this stack's. The blank's layer has as many cations as this one. What HSE06 adds to the blank is taken from a blank with eight. No cell was tested for whether bonds still join the silica to the hafnia.", "check_against_measurements": "At this dose the method failed its check. With La, Al and Y, mean shifts from the blank were 0.165 V off, where predicting no shift gives 0.166, though the three came out in the measured order. From the stack with no layer, which wasn't the check's zero, they were 0.05 V off. The measured values were interpolated or scaled from other doses, and the other elements and quantities are unchecked at this one. No measured shift was compared for Lu.", "limits": "There is no silicon channel, gate metal or fixed charge, and the layer was put at the interface by hand. The potentials have no explicit long-range electrostatics. PET-MAD's energies favour large dipoles more than r²SCAN's do, so it probably exaggerates differences between layers. The slab's free faces can set its gap. The melt's height is fixed by an assumed volume for each oxide, which the added thickness mostly repeats.", "note": "This is one small glass. Its step scatters from glass to glass by 0.6 to 1.2 V, depending on the layer, so only the mean of many is a prediction. A state's shares are as the DFT code divides it among the atoms, and another division would give other shares.", "zero_of_the_shifts": "The blank only adds HfO₂ to HfO₂, which should shift nothing, yet its vacuum step lies 0.21 ± 0.05 V from that of the stack with no layer, for an unknown cause. So the zero of these shifts is unsure by about that much, and those from the blank were mostly more negative than the measured ones. This layer's mean shift is negative from the blank and positive from the stack with no layer, so the calculation doesn't show which way it moves a threshold.", "threshold_shift_of_all_cells_V": {"mean": -0.047, "standard_error": 0.087, "cells": 128, "mean_from_the_stack_with_no_layer": 0.166}, "r2SCAN": {"vacuum_step_hafnia_less_silica_eV": -2.577, "slab_gap_eV": 3.586, "highest_filled_state_shares": {"O": 0.93, "Si": 0.03, "Hf": 0.0, "Lu": 0.03}, "lowest_empty_state_shares": {"O": 0.4, "Si": 0.0, "Hf": 0.6, "Lu": 0.0}, "threshold_shift_V": 1.186, "largest_force_left_eV_per_angstrom": 0.104, "dopants": {"Lu": {"effective_coordination_number": 4.14, "oxygen_bond_angstrom": 2.17, "share_of_its_oxygens_on_Si": 0.73, "share_of_its_oxygens_on_Hf": 0.47}}, "Si_O_Si_bridges": 40, "oxygens_on_one_Si": 16, "O_O_bonds": 0}, "structure_from_the_learned_potentials": {"cell_angstrom": [10.5, 10.5, 28.0], "elements": "O O O O O O O O O O Si O O Si O Si O Si Si Si O O Si O Si Si O O O O O O O O O Si Si Si Si O O O O Si Si Si Si O O O O O O Si O Si Si Si O Si Si O O O Si O O O O O O O O O Hf O O Hf O O O O Hf Hf O Hf Hf O O O O O O O Hf Hf Hf O O O Hf O O O O Hf O O O O O Hf Hf O O O O Hf O O O Hf Hf O O Hf Hf O O O Hf O Hf O O Hf Hf O Hf O Hf O O O Lu Lu O Lu O Lu O O O O", "tags": "1111110101100110011011001100011111101000000011001010110101000101010000002122121222221111211211111221122111122212122222112121221122222111112122111111111111", "positions_angstrom": [[1.207, 7.999, 10.93], [3.337, 2.754, 15.174], [8.572, 9.845, 10.46], [2.164, 3.434, 11.531], [10.043, 3.763, 10.467], [7.833, 0.961, 12.526], [4.453, 9.65, 6.824], [2.298, 0.168, 14.75], [8.537, 1.467, 6.375], [0.581, 0.026, 10.699], [1.121, 9.411, 11.736], [7.376, 3.233, 5.062], [0.946, 4.693, 7.064], [6.983, 1.834, 17.091], [6.05, 0.092, 10.662], [6.876, 3.673, 8.986], [5.668, 2.308, 6.587], [6.218, 7.597, 12.346], [1.204, 3.809, 10.319], [7.638, 4.477, 6.103], [7.599, 4.656, 10.064], [6.973, 2.128, 9.444], [7.037, 1.801, 5.848], [3.736, 7.984, 8.883], [3.125, 9.729, 13.691], [9.936, 10.147, 9.616], [4.227, 7.091, 6.476], [0.634, 2.072, 6.656], [2.06, 8.692, 6.957], [0.192, 9.28, 13.034], [0.268, 4.164, 14.472], [4.025, 5.834, 10.547], [7.02, 8.986, 12.528], [2.644, 9.809, 12.164], [2.785, 8.239, 14.318], [10.15, 5.696, 7.088], [0.788, 6.484, 11.159], [1.544, 3.213, 7.393], [5.978, 0.838, 9.234], [6.539, 0.26, 5.47], [0.088, 8.867, 8.79], [5.784, 6.479, 8.453], [7.687, 3.846, 7.601], [4.573, 2.698, 7.713], [6.699, 5.101, 13.772], [4.772, 6.941, 9.68], [0.469, 8.68, 7.208], [9.09, 5.178, 5.963], [5.421, 4.4, 13.125], [5.279, 3.87, 8.628], [5.774, 7.629, 10.796], [10.352, 9.984, 6.432], [1.369, 5.458, 10.043], [7.4, 10.259, 11.554], [9.738, 0.863, 8.562], [3.858, 7.033, 14.57], [5.798, 6.813, 6.846], [9.173, 5.08, 10.029], [4.536, 1.378, 8.669], [9.944, 0.983, 6.962], [3.575, 8.362, 7.294], [9.606, 6.218, 11.17], [6.461, 5.6, 6.016], [7.246, 6.422, 12.879], [6.073, 9.755, 6.687], [4.88, 7.249, 13.295], [9.519, 5.755, 8.581], [6.605, 8.215, 6.535], [3.15, 3.108, 7.052], [6.627, 10.364, 8.103], [1.504, 2.949, 8.981], [10.481, 7.232, 6.691], [4.648, 1.35, 21.12], [2.827, 10.199, 19.276], [1.146, 8.071, 22.51], [1.144, 9.325, 20.927], [0.713, 10.389, 17.109], [6.395, 5.487, 21.41], [4.477, 0.005, 17.018], [1.148, 6.6, 21.122], [6.394, 4.112, 22.88], [8.142, 9.327, 20.927], [9.896, 5.488, 21.41], [4.648, 2.82, 22.512], [2.871, 5.3, 19.303], [1.241, 3.82, 18.77], [9.973, 1.47, 17.309], [10.072, 5.348, 19.186], [8.146, 6.603, 21.12], [9.616, 1.017, 15.307], [9.93, 2.813, 18.95], [1.149, 4.074, 20.93], [2.918, 2.75, 18.835], [6.342, 10.368, 19.373], [1.865, 4.01, 15.478], [1.001, 9.388, 18.785], [4.28, 1.056, 15.399], [2.898, 1.672, 22.937], [2.896, 4.113, 22.888], [7.936, 0.53, 17.454], [8.396, 4.237, 18.736], [9.891, 1.674, 22.937], [2.898, 6.924, 22.938], [4.443, 7.233, 16.078], [6.373, 1.703, 15.577], [3.167, 6.49, 17.647], [4.621, 10.302, 13.899], [6.395, 9.364, 22.885], [8.146, 1.355, 21.111], [4.646, 6.602, 21.118], [4.45, 7.574, 18.616], [9.894, 0.237, 21.411], [4.601, 3.725, 18.866], [6.395, 6.921, 22.937], [9.896, 6.923, 22.936], [4.652, 9.326, 20.925], [4.643, 4.075, 20.929], [2.896, 0.238, 21.41], [0.963, 2.787, 16.922], [6.485, 5.099, 19.11], [1.145, 1.35, 21.127], [4.645, 9.528, 18.709], [4.648, 8.071, 22.51], [9.857, 0.112, 19.258], [2.896, 9.364, 22.879], [8.146, 2.821, 22.506], [6.283, 6.327, 17.146], [5.942, 2.383, 18.189], [8.146, 4.079, 20.924], [6.4, 1.67, 22.934], [8.145, 8.072, 22.511], [9.894, 4.115, 22.881], [6.398, 0.235, 21.409], [9.688, 8.185, 18.46], [8.2, 2.954, 17.046], [10.203, 6.66, 17.289], [8.053, 9.437, 18.761], [6.908, 8.162, 17.757], [1.146, 2.823, 22.514], [4.579, 4.978, 17.317], [2.897, 5.485, 21.414], [9.891, 9.365, 22.882], [1.588, 7.762, 17.734], [6.526, 5.696, 15.3], [8.153, 2.086, 14.165], [0.355, 9.704, 15.03], [8.346, 5.738, 17.335], [3.495, 4.875, 12.289], [1.413, 5.267, 17.117], [9.8, 5.822, 13.686], [8.087, 4.21, 13.792], [3.081, 5.594, 14.547], [10.118, 7.272, 15.416], [1.192, 6.014, 12.64]]}, "structure_after_r2SCAN": {"cell_angstrom": [10.5, 10.5, 28.0], "elements": "O O O O O O O O O O Si O O Si O Si O Si Si Si O O Si O Si Si O O O O O O O O O Si Si Si Si O O O O Si Si Si Si O O O O O O Si O Si Si Si O Si Si O O O Si O O O O O O O O O Hf O O Hf O O O O Hf Hf O Hf Hf O O O O O O O Hf Hf Hf O O O Hf O O O O Hf O O O O O Hf Hf O O O O Hf O O O Hf Hf O O Hf Hf O O O Hf O Hf O O Hf Hf O Hf O Hf O O O Lu Lu O Lu O Lu O O O O", "tags": "1111110101100110011011001100011111101000000011001010110101000101010000002122121222221111211211111221122111122212122222112121221122222111112122111111111111", "positions_angstrom": [[1.352, 7.997, 10.782], [3.409, 2.874, 14.926], [8.592, 9.833, 10.434], [2.171, 3.448, 11.531], [10.071, 3.794, 10.488], [7.919, 1.029, 12.418], [4.453, 9.65, 6.824], [2.4, 0.307, 14.511], [8.537, 1.467, 6.375], [0.619, 0.047, 10.641], [1.24, 9.401, 11.589], [7.376, 3.233, 5.062], [0.946, 4.693, 7.064], [7.119, 1.972, 16.853], [6.056, 0.115, 10.672], [6.876, 3.673, 8.986], [5.668, 2.308, 6.587], [6.274, 7.676, 12.238], [1.226, 3.814, 10.304], [7.638, 4.477, 6.103], [7.617, 4.652, 10.072], [6.977, 2.127, 9.439], [7.037, 1.801, 5.848], [3.736, 7.984, 8.883], [3.239, 9.832, 13.504], [9.946, 10.15, 9.595], [4.227, 7.091, 6.476], [0.634, 2.072, 6.656], [2.06, 8.692, 6.957], [0.325, 9.212, 12.892], [0.282, 4.2, 14.307], [4.076, 5.874, 10.549], [7.074, 9.047, 12.505], [2.763, 9.83, 11.979], [2.87, 8.373, 14.206], [10.15, 5.696, 7.088], [0.894, 6.504, 11.053], [1.544, 3.213, 7.393], [5.978, 0.838, 9.234], [6.539, 0.26, 5.47], [0.088, 8.867, 8.79], [5.784, 6.479, 8.453], [7.687, 3.846, 7.601], [4.573, 2.698, 7.713], [6.773, 5.183, 13.63], [4.794, 6.979, 9.657], [0.469, 8.68, 7.208], [9.09, 5.178, 5.963], [5.482, 4.458, 13.061], [5.279, 3.87, 8.628], [5.81, 7.729, 10.707], [10.352, 9.984, 6.432], [1.428, 5.44, 9.964], [7.437, 10.3, 11.507], [9.738, 0.863, 8.562], [3.932, 7.16, 14.435], [5.798, 6.813, 6.846], [9.186, 5.092, 10.023], [4.536, 1.378, 8.669], [9.944, 0.983, 6.962], [3.575, 8.362, 7.294], [9.697, 6.26, 11.121], [6.461, 5.6, 6.016], [7.297, 6.488, 12.718], [6.073, 9.755, 6.687], [4.94, 7.331, 13.174], [9.519, 5.755, 8.581], [6.605, 8.215, 6.535], [3.15, 3.108, 7.052], [6.627, 10.364, 8.103], [1.504, 2.949, 8.981], [10.481, 7.232, 6.691], [4.752, 1.464, 20.886], [2.943, 10.296, 19.049], [1.25, 8.185, 22.276], [1.247, 9.439, 20.693], [0.881, 10.502, 16.906], [6.498, 5.6, 21.176], [4.577, 0.182, 16.801], [1.252, 6.713, 20.888], [6.498, 4.226, 22.646], [8.246, 9.441, 20.693], [9.999, 5.602, 21.176], [4.751, 2.933, 22.278], [2.971, 5.408, 19.075], [1.346, 3.924, 18.558], [10.102, 1.556, 17.111], [10.156, 5.451, 18.974], [8.249, 6.716, 20.886], [9.768, 1.073, 15.126], [10.022, 2.931, 18.733], [1.253, 4.187, 20.696], [3.036, 2.864, 18.626], [6.438, 10.508, 19.146], [1.903, 4.085, 15.28], [1.118, 9.487, 18.558], [4.405, 1.198, 15.154], [3.001, 1.786, 22.704], [2.999, 4.226, 22.654], [8.04, 0.652, 17.231], [8.476, 4.331, 18.498], [9.995, 1.787, 22.703], [3.001, 7.037, 22.704], [4.576, 7.381, 15.91], [6.481, 1.84, 15.359], [3.248, 6.582, 17.403], [4.738, 10.387, 13.71], [6.499, 9.477, 22.651], [8.25, 1.469, 20.878], [4.75, 6.715, 20.884], [4.488, 7.683, 18.406], [9.997, 0.351, 21.177], [4.713, 3.843, 18.642], [6.498, 7.034, 22.703], [9.999, 7.037, 22.702], [4.756, 9.44, 20.691], [4.747, 4.188, 20.695], [2.999, 0.351, 21.176], [1.093, 2.866, 16.739], [6.571, 5.236, 18.91], [1.248, 1.464, 20.893], [4.762, 9.636, 18.459], [4.751, 8.185, 22.276], [9.972, 0.234, 19.022], [3.0, 9.478, 22.645], [8.249, 2.935, 22.272], [6.357, 6.456, 16.967], [6.142, 2.564, 17.995], [8.25, 4.193, 20.69], [6.504, 1.784, 22.701], [8.249, 8.185, 22.277], [9.998, 4.228, 22.647], [6.502, 0.348, 21.175], [9.77, 8.314, 18.239], [8.357, 3.066, 16.769], [10.294, 6.76, 17.116], [8.143, 9.57, 18.534], [6.944, 8.312, 17.586], [1.249, 2.936, 22.28], [4.68, 5.087, 17.1], [3.0, 5.598, 21.181], [9.994, 9.478, 22.648], [1.666, 7.85, 17.524], [6.634, 5.805, 15.144], [8.347, 2.208, 13.986], [0.495, 9.752, 14.855], [8.428, 5.859, 17.152], [3.531, 4.893, 12.247], [1.476, 5.353, 16.923], [9.856, 5.908, 13.525], [8.167, 4.321, 13.613], [3.132, 5.732, 14.504], [10.207, 7.359, 15.252], [1.308, 6.062, 12.541]]}, "run_times": ["melt and quench of 2 cells with the learned potential PET-MAD, 64 runs (154 atoms): 1,735 to 4,875 s each on 4 vCPUs (AMD EPYC, Intel Xeon).", "r²SCAN relaxation, 128 runs (154 atoms): 93 to 988 s each on 16 vCPUs (AMD EPYC, Intel Xeon).", "HSE06 single point, 4 runs (154 atoms): 385 to 633 s each on 16 vCPUs (AMD EPYC, Intel Xeon)."]}